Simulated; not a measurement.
{"formula": "Mg30MnVO32", "space_group": "P4/mmm", "property": "relaxed structure and formation energy", "method": {"name": "r²SCAN+U (U = 1.7 eV on Mn and 1 eV on V)", "program": "dft", "known_error": "On oxides and halides with a U in our tests, it missed measured formation enthalpies by 0.03 eV per atom and volumes by 1% on average. Its competing phases and elements may have used any of our builds. Put on one zero, their energies agreed within 0.13 meV per atom in nine of ten, but about one magnetic run in fifty ended in another state."}, "notes": ["A learned potential took the relaxation's first steps, and DFT finished it. No distortion of lower symmetry was looked for, except any that an order of spins or orbitals brings, so the crystal may be unstable against one.", "The hull is built from a list of measured and predicted phases of these elements, in the same method. Most of those were relaxed by a learned potential and then loosely by DFT, which in a few left the potential's cell as it was.", "The energies of the metals with a U, and of O₂, F₂ and Cl₂, each have a shift that is fitted to measured formation enthalpies.", "A label such as Mg1 counts that element's sites, in the structure's order.", "The formation energy is relative to hcp Mg, Mn's fitted energy, V's fitted energy and O₂'s fitted energy.", "In our tests on oxides, the gap in r²SCAN with a U missed measured ones by 0.5 eV on average, and was about as often too wide as too narrow.", "r²SCAN+U can choose the wrong magnetic order, or give one to a crystal that really has none."], "caution": "Some of these results are doubtful; see the notes after them.", "values": {"formation_energy_eV_per_atom": -2.979, "energy_above_hull_meV_per_atom": 10, "band_gap_eV": 2.47, "density_g_per_cm3": 3.72, "volume_Å3_per_atom": 9.38, "magnetic_order": "ferrimagnetic", "kind_of_order_is_decided_in_this_method": false, "net_moment_μB_per_formula_unit": 2.0, "dimensions_of_bonding": 3, "is_polar": false, "nearest_neighbours_Å": {"Mg–O": 2.05, "V–O": 2.1, "Mn–O": 2.12}, "neighbours": {"Mg1, Mg2, Mg3, Mg4, Mg5, Mg6, Mg7 and Mg8": "6 O at 2.05 to 2.12 Å [MgO₆ octahedron]", "Mn": "6 O (2 at 2.12 and 4 at 2.17 Å) [MnO₆ octahedron]", "V": "6 O (2 at 2.10 and 4 at 2.15 Å) [VO₆ octahedron]", "O1, O3, O4, O5 and O8": "6 Mg at 2.10 to 2.12 Å", "O2": "1 V at 2.10 Å, 1 Mn at 2.12 Å and 4 Mg at 2.12 Å", "O6": "5 Mg (1 at 2.05, 2 at 2.11 and 2 at 2.12 Å) and 1 Mn at 2.17 Å", "O7": "5 Mg (1 at 2.07 and 4 at 2.11 Å) and 1 V at 2.15 Å"}, "shortest_distances_of_other_pairs_Å": {"Mg–Mg": 2.97, "Mg–V": 2.99, "Mg–Mn": 2.99}, "lowest_mixture_of_other_formulas": [{"formula": "MgO", "space_group": "Fm-3m", "share_of_atoms": 0.938, "formation_energy_eV_per_atom": -3.047, "structure_is_from": "the Materials Project"}, {"formula": "MnV2O4", "space_group": "I4_1/a", "share_of_atoms": 0.055, "formation_energy_eV_per_atom": -2.418, "structure_is_from": "the Materials Project"}, {"formula": "Mn", "share_of_atoms": 0.008}], "energy_above_that_mixture_meV_per_atom": 10}, "structure": {"cell": {"a": 8.437, "c": 8.438}, "sites": [["Mg", "1a", 0, 0, 0], ["Mg", "1b", 0, 0, 0.5], ["Mg", "2e", 0, 0.5, 0.5], ["Mg", "2f", 0, 0.5, 0], ["Mg", "4j", 0.249, 0.249, 0], ["Mg", "4k", 0.2495, 0.2495, 0.5], ["Mg", "8s", 0.2499, 0, 0.2501], ["Mg", "8t", 0.2485, 0.5, 0.2503], ["Mn", "1c", 0.5, 0.5, 0], ["V", "1d", 0.5, 0.5, 0.5], ["O", "2g", 0, 0, 0.2502], ["O", "2h", 0.5, 0.5, 0.2512], ["O", "4i", 0, 0.5, 0.2506], ["O", "4l", 0.2489, 0, 0], ["O", "4m", 0.2494, 0, 0.5], ["O", "4n", 0.2426, 0.5, 0], ["O", "4o", 0.2451, 0.5, 0.5], ["O", "8r", 0.2503, 0.2503, 0.25]], "relaxed_in": "r²SCAN+U (U = 1.7 eV on Mn and 1 eV on V)", "before_relaxation": {"source": "a calculated one from the Materials Project", "space_group": "P4/mmm", "cell": {"a": 8.542, "c": 8.548}, "sites": [["Mg", "1a", 0, 0, 0], ["Mg", "1b", 0, 0, 0.5], ["Mg", "2e", 0, 0.5, 0.5], ["Mg", "2f", 0, 0.5, 0], ["Mg", "4j", 0.2494, 0.2494, 0], ["Mg", "4k", 0.2497, 0.2497, 0.5], ["Mg", "8s", 0.2501, 0, 0.25], ["Mg", "8t", 0.2489, 0.5, 0.2502], ["Mn", "1c", 0.5, 0.5, 0], ["V", "1d", 0.5, 0.5, 0.5], ["O", "2g", 0, 0, 0.25], ["O", "2h", 0.5, 0.5, 0.2504], ["O", "4i", 0, 0.5, 0.2501], ["O", "4l", 0.2496, 0, 0], ["O", "4m", 0.2497, 0, 0.5], ["O", "4n", 0.2435, 0.5, 0], ["O", "4o", 0.2446, 0.5, 0.5], ["O", "8r", 0.2504, 0.2504, 0.25]]}}, "notes_on_the_results": {"notes": ["Through its 6 O, each Mg shares edges with 10 to 12 Mg, 0 to 1 Mn and 0 to 1 V, and corners with 4 to 6 Mg (Mg–O–Mg 177 to 180°), 0 to 2 Mn and 0 to 2 V. Through its 6 O, Mn shares edges with 12 Mg, and corners with 4 Mg and 2 V. Through its 6 O, V shares edges with 12 Mg, and corners with 4 Mg and 2 Mn.", "The lowest calculated mixture of competing phases rests on the fitted energy of Mn, with which that metal's compounds are usually off by 0.1 eV for each of its atoms, and seldom by over 0.3. Alloys and other metal-rich compounds of Mn are left out in r²SCAN+U, and one of them might lower the mixture.", "The magnetic order is undecided, since the lowest states are too close to rank with confidence.", "Occupations of the d shells' natural orbitals, out of 1 for each spin, with U = 1.7 eV on Mn and 1 eV on V: Mn, majority 1.00 × 4, 0.99 and minority 0.11, 0.10, 0.05 × 2, 0.04; V, majority 0.99 × 3, 0.16 × 2 and minority 0.15, 0.13, 0.05 × 3.", "Whether the band gap is direct is left open, since the calculated cell is nearly 32 copies of a smaller one, whose bands it folds together."]}, "run_times": {"relaxation_and_ground_state": ["The learned potential PET-OMat, first guess at the structure, which DFT may not use (64 atoms): 11 s on 4 vCPUs (AMD EPYC).", "r²SCAN+U single point, 15 runs (spin-polarised): from 21 s (64 atoms, 3×3×3 k-mesh, light settings) to 2.8 min (128 atoms, 48 k-points) on 16 vCPUs (Intel Xeon), summing to 11 min.", "r²SCAN+U relaxation, 3 runs (spin-polarised, 4 steps): from 19 s (64 atoms, 3×3×3 k-mesh) to 1.9 min (128 atoms, 8 k-points) on 16 vCPUs, summing to 2.8 min.", "r²SCAN+U single point with band energies, 3 runs (64 atoms, 96 k-points, spin-polarised): from 81 s (bands at 19 k-points) to 3.5 min (bands at 54 k-points) on 16 vCPUs (Intel Xeon), summing to 6.2 min.", "Together these used 5.4 vCPU-hours."]}}